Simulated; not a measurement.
{"material": "amorphous Sn₇₁Mg₂₉ oxide", "family": "amorphous oxide semiconductors", "design": {"base": "Sn", "second": "Mg", "second_percent": 29, "third": null, "third_percent": 0, "fourth": null, "fourth_percent": 0}, "nominal_atomic_percent": {"Mg": 10.7, "O": 63.1, "Sn": 26.2}, "method": "One cell of this glass, which learned potentials quenched from the melt and DFT then relaxed. One cell's values scatter about the glass's. Springs kept the hot anions from pairing. So fast a quench leaves more disorder than a real glass has, and the composition may really crystallise or unmix. VASP then calculated the cells in r²SCAN+rVV10 at one k-point, without spin. A cell counts as relaxed if no force is over 0.15 eV/Å. A learned potential proposes how the ions follow a strain or a field, and directions in which it slides are pinned. That can leave one cell's modulus a fifth too high. The moduli are Voigt's averages, an upper bound. Neighbours are counted within 1.32 times the cation's usual distance to its three nearest anions, and their means are over the cations. The mean bond length averages each kind of bond's median. The formation energy is from the elements' crystals and molecules, whose runs had their own cutoff and k-meshes, with no correction. The electrons' responses are plain r²SCAN's. ε∞ is from our DFT code, by perturbation theory on a 3×3×3 mesh, with the cells as VASP had relaxed them. The ions' part of κ is VASP's, with Born charges from a finite field at one k-point. The spectrum is VASP's, of independent electrons on a 3×3×3 mesh, with the empty bands raised by HSE06's shift. Tauc's line is fitted where α is 30,000 to 200,000 per cm, and no gap is given where it ends well below the cells' lowest transitions. The index is at 633 nm, from our DFT code's ε∞, with that spectrum's dispersion.", "check_against_measurements": {"summary": "Against measurements on dense films and bulk glasses of oxides and oxynitrides, this method's mean error, and its root-mean-square error in a change, were: density 1% low and 5% (45 cases); Young's modulus 18% low and 21% (29 cases); index 1% high and 3% (34 cases); dielectric constant κ 3% low and 37% (76 cases); Tauc gap 13% low and 23% (31 cases, and 1 with no value). Over amorphous materials of all sorts, they were 1% high and 2% for 50 bond lengths, and 1% high and 13% for 53 coordination numbers. No formation energy or thermal conductivity was compared. Those cases had ε∞ from VASP's finite field at one k-point, so the index and κ with our DFT code's ε∞ haven't been compared with measurements.", "properties": {"density": {"bar": "met", "least_change_taken_as_resolved": "12%"}, "Young's modulus": {"bar": "missed, with an error in a change of 21% (23% among films), against a bar of 11% and 64% for predicting no change", "least_change_taken_as_resolved": "26%"}, "refractive index": {"bar": "missed, with an error in a change of 4.1% among films, against a bar of 3.5% and 19% for predicting no change", "least_change_taken_as_resolved": "7%"}, "dielectric constant κ": {"bar": "missed, with an error in a change of 37% (45% among films), against a bar of 15% and 90% for predicting no change", "least_change_taken_as_resolved": "57%"}, "mean bond length": {"bar": "missed, with an error in a change of 2.7% among films, against a bar of 2% and 22% for predicting no change", "least_change_taken_as_resolved": "4%"}, "mean coordination number": {"bar": "missed, with an error in a change of 13% (15% among films), against a bar of 10% and 69% for predicting no change", "least_change_taken_as_resolved": "17%"}}}, "atoms_in_the_cell": {"Mg": 11, "O": 63, "Sn": 26}, "density_g_per_cm3": 5.843, "youngs_modulus_gpa": 142.64, "mean_coordination": 5.622, "mean_bond_length_angstrom": 2.059, "formation_energy_ev_per_atom": -2.034, "static_dielectric_constant": 12.668, "refractive_index": 2.018, "bulk_modulus_gpa": 128.89, "shear_modulus_gpa": 54.213, "electronic_dielectric_constant": 3.91, "hse06_gap_between_levels_at_gamma_ev": 2.425, "failures": [], "structure_from_the_learned_potential": {"cubic_cell_side_angstrom": 10.748, "positions_angstrom": {"Mg": [[4.19, 5.483, 3.567], [1.411, 1.146, 1.497], [3.634, 9.463, 5.093], [10.089, 9.399, 10.052], [8.422, 4.375, 9.831], [6.791, 2.795, 3.088], [9.148, 2.586, 6.051], [4.785, 8.433, 7.492], [7.148, 5.669, 1.667], [3.264, 10.672, 9.683], [3.415, 5.524, 6.72]], "O": [[5.097, 1.705, 2.053], [9.329, 2.66, 10.132], [2.375, 2.913, 4.712], [3.58, 8.595, 2.726], [5.751, 6.691, 2.835], [5.916, 6.412, 0.075], [0.656, 4.883, 1.712], [4.705, 7.753, 5.587], [2.653, 3.84, 7.55], [8.15, 9.236, 10.576], [1.683, 0.365, 5.856], [7.259, 1.098, 0.198], [7.462, 9.135, 5.526], [3.098, 9.114, 8.398], [9.952, 6.909, 5.711], [4.052, 6.556, 8.469], [2.455, 2.874, 2.12], [3.687, 0.259, 3.833], [7.117, 2.584, 6.825], [0.834, 7.429, 3.158], [1.508, 6.233, 7.352], [5.231, 4.854, 7.044], [8.71, 0.678, 5.677], [7.996, 3.708, 4.34], [6.168, 1.302, 4.605], [9.988, 5.241, 8.874], [8.019, 1.383, 2.694], [2.852, 5.757, 4.88], [0.221, 4.929, 4.467], [4.956, 0.918, 9.801], [5.347, 9.293, 0.689], [0.111, 8.253, 0.784], [8.65, 6.198, 0.298], [7.19, 6.187, 5.246], [6.043, 8.579, 8.963], [1.877, 0.779, 8.46], [8.749, 8.14, 8.179], [0.173, 2.738, 7.484], [1.351, 3.079, 10.041], [10.641, 0.414, 0.205], [6.604, 3.609, 9.45], [4.203, 2.081, 6.247], [10.634, 2.288, 2.013], [1.785, 5.638, 9.995], [2.813, 7.95, 0.285], [0.643, 8.499, 8.831], [6.152, 9.518, 3.274], [2.791, 10.606, 0.89], [2.062, 8.498, 5.809], [8.724, 6.275, 2.83], [9.996, 10.718, 8.404], [7.37, 5.93, 8.597], [3.541, 5.657, 1.75], [7.188, 0.124, 8.013], [6.919, 3.759, 1.393], [10.434, 9.494, 6.09], [4.199, 3.891, 10.406], [10.614, 2.116, 4.708], [5.261, 3.876, 4.138], [1.193, 10.518, 2.958], [9.36, 9.905, 3.399], [8.745, 4.603, 6.502], [4.762, 10.191, 6.59]], "Sn": [[7.655, 10.678, 4.019], [7.488, 7.494, 9.864], [5.745, 2.552, 0.197], [1.698, 8.884, 1.91], [6.607, 4.221, 5.828], [2.276, 7.381, 9.139], [1.218, 6.81, 5.13], [4.513, 7.393, 1.243], [5.886, 1.019, 6.673], [4.536, 10.44, 2.124], [10.713, 0.09, 4.525], [2.167, 2.141, 6.654], [0.84, 3.362, 3.393], [4.166, 2.14, 4.154], [9.07, 1.538, 1.056], [1.028, 4.485, 8.483], [6.507, 10.316, 9.897], [10.309, 6.551, 1.644], [1.312, 9.709, 7.336], [8.689, 9.886, 7.039], [5.359, 5.105, 9.067], [9.03, 5.431, 4.58], [9.126, 6.321, 7.47], [2.42, 4.328, 0.678], [6.289, 7.838, 4.485], [0.09, 1.617, 9.246]]}}, "structure_relaxed_by_dft": {"cubic_cell_side_angstrom": 10.742, "positions_angstrom": {"Mg": [[4.193, 5.485, 3.569], [1.405, 1.145, 1.499], [3.633, 9.444, 5.076], [10.082, 9.395, 10.048], [8.421, 4.376, 9.824], [6.787, 2.793, 3.084], [9.145, 2.59, 6.055], [4.782, 8.424, 7.487], [7.147, 5.667, 1.668], [3.257, 10.677, 9.673], [3.417, 5.524, 6.71]], "O": [[5.093, 1.711, 2.044], [9.326, 2.665, 10.123], [2.373, 2.911, 4.714], [3.582, 8.591, 2.731], [5.757, 6.691, 2.835], [5.913, 6.411, 0.075], [0.66, 4.885, 1.713], [4.7, 7.728, 5.587], [2.666, 3.84, 7.556], [8.146, 9.233, 10.577], [1.685, 0.368, 5.854], [7.255, 1.101, 0.188], [7.466, 9.121, 5.527], [3.099, 9.117, 8.391], [9.943, 6.906, 5.709], [4.05, 6.559, 8.464], [2.453, 2.868, 2.119], [3.676, 0.26, 3.828], [7.104, 2.586, 6.824], [0.835, 7.425, 3.153], [1.501, 6.226, 7.338], [5.226, 4.844, 7.043], [8.698, 0.681, 5.681], [7.992, 3.706, 4.33], [6.16, 1.304, 4.604], [9.985, 5.24, 8.871], [8.01, 1.373, 2.688], [2.84, 5.742, 4.869], [0.214, 4.923, 4.466], [4.95, 0.926, 9.78], [5.345, 9.295, 0.685], [0.113, 8.251, 0.776], [8.649, 6.199, 0.298], [7.186, 6.182, 5.249], [6.038, 8.573, 8.96], [1.872, 0.782, 8.456], [8.744, 8.133, 8.175], [0.18, 2.745, 7.472], [1.352, 3.079, 10.034], [10.632, 0.416, 0.207], [6.604, 3.609, 9.445], [4.193, 2.068, 6.252], [10.62, 2.293, 2.014], [1.783, 5.64, 9.992], [2.811, 7.941, 0.293], [0.642, 8.495, 8.825], [6.141, 9.518, 3.28], [2.791, 10.604, 0.89], [2.06, 8.493, 5.797], [8.722, 6.271, 2.828], [9.986, 10.713, 8.406], [7.362, 5.925, 8.588], [3.548, 5.647, 1.747], [7.179, 0.116, 8.014], [6.934, 3.75, 1.386], [10.428, 9.482, 6.093], [4.194, 3.893, 10.399], [10.606, 2.111, 4.705], [5.257, 3.875, 4.138], [1.182, 10.509, 2.952], [9.354, 9.882, 3.411], [8.744, 4.595, 6.503], [4.775, 10.17, 6.566]], "Sn": [[7.651, 10.672, 4.021], [7.485, 7.492, 9.858], [5.74, 2.552, 0.189], [1.7, 8.879, 1.91], [6.599, 4.215, 5.819], [2.278, 7.384, 9.141], [1.21, 6.802, 5.13], [4.513, 7.388, 1.247], [5.879, 1.017, 6.676], [4.535, 10.443, 2.121], [10.711, 0.086, 4.531], [2.167, 2.143, 6.656], [0.843, 3.359, 3.396], [4.164, 2.138, 4.154], [9.061, 1.542, 1.05], [1.034, 4.489, 8.48], [6.499, 10.311, 9.892], [10.305, 6.552, 1.64], [1.316, 9.703, 7.326], [8.684, 9.88, 7.039], [5.355, 5.105, 9.061], [9.02, 5.428, 4.58], [9.119, 6.316, 7.466], [2.418, 4.324, 0.677], [6.289, 7.834, 4.49], [0.088, 1.619, 9.236]]}}, "run_times": ["r²SCAN response to a field in our DFT code, 4 runs (98 to 100 atoms): 24 to 29 s each on one H100."]}